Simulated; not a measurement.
{"formula": "C16H12MnN8", "space_group": "C2/c", "property": "altermagnetism and spin splitting", "method": {"name": "r²SCAN+rVV10", "program": "dft", "known_error": "Its classing of a given order agreed with a second analysis for all 137 antiferromagnets in our tests, and r²SCAN overstated the largest splitting by 40% in the one metal that we set against photoemission (Yang et al., arXiv:2405.12575)."}, "notes": ["These values belong to the calculated collinear order, which may well not be the real one, and another order would have others.", "The remaining notes are on the crystal's structure and ground state.", "Without a U, the gap in r²SCAN+rVV10 of a compound with moments on an open d shell can be several times too narrow.", "r²SCAN+rVV10 can choose the wrong magnetic order, or give one to a crystal that really has none."], "caution": "The crystal's structure or ground state is in some doubt; see the notes after the results.", "values": {"is_altermagnet": true, "largest_spin_moment_within_a_sphere_μB": 4.18, "wave_type": "d", "mean_splitting_in_the_top_1_eV_of_filled_states_eV": 0.004, "mean_splitting_in_the_bottom_1_eV_of_empty_states_eV": 0.014, "largest_splitting_in_those_filled_states_eV": 0.017, "is_clearly_below_other_sorts_of_order": false, "best_other_order_less_best_altermagnet_meV_per_magnetic_atom": 0.0}, "structure": {"cell": {"a": 16.595, "b": 9.605, "c": 11.825, "beta": 119.59}, "sites": [["Mn", "4c", 0.25, 0.25, 0], ["C", "8f", 0.044, 0.1622, 0.9503], ["C", "8f", 0.0516, 0.1529, 0.2707], ["C", "8f", 0.104, 0.282, 0.3395], ["C", "8f", 0.0847, 0.3592, 0.4232], ["C", "8f", 0.1098, 0.1744, 0.6998], ["C", "8f", 0.1346, 0.4792, 0.4799], ["C", "8f", 0.1752, 0.3303, 0.3195], ["C", "8f", 0.2206, 0.4527, 0.378], ["N", "8f", 0.0407, 0.1229, 0.5971], ["N", "8f", 0.123, 0.1905, 1.0033], ["N", "8f", 0.178, 0.2119, 0.791], ["N", "8f", 0.2006, 0.4721, 0.9564], ["H", "8f", 0.0612, 0.1354, 0.187], ["H", "8f", 0.0301, 0.328, 0.4429], ["H", "8f", 0.0842, 0.0634, 0.3351], ["H", "8f", 0.1209, 0.5412, 0.5452], ["H", "8f", 0.194, 0.2749, 0.256], ["H", "8f", 0.2742, 0.5053, 0.8606]], "relaxed_in": "r²SCAN+rVV10", "starting_structure": "a measured one from the Crystallography Open Database"}, "ground_state": {"method": "r²SCAN+rVV10", "program": "dft", "energy_above_hull_meV_per_atom": 234, "magnetic_order": "antiferromagnetic"}, "notes_on_the_results": {"notes": ["In the calculated order, spins are opposed in all of the Mn–Mn pairs at 7.44 Å and in all at 7.62 Å. The real crystal's pattern can be another.", "It is an altermagnet, of d-wave type. No translation or inversion takes one spin's atoms to the other's, but a twofold rotation does. So the two spins' bands are split, with a sign that changes across two surfaces through Γ. Of the orders that were searched, the best that isn't an altermagnet lies within 0.5 meV per Mn of it, which is too close to rank. That compares the best order of each sort on the structure and k-points of the search's rougher runs, and so leaves out what each gains by relaxing. An order that alternates from cell to cell is no altermagnet. For each of the 5 distinct ways to double the cell, the one that is most like this order was also run, with no atom moved from this order's own relaxed structure. The lowest of those, which alternates across the (1 1 −1) planes, lies within 0.5 meV per Mn of it, which is too close to rank. The energy that is given for the best other order counts the lowest of the doubled cells too.", "The splittings leave out spin–orbit coupling, and are between each band and the same band of the other spin at its k-point. A mean splitting is over a mesh of 251 k-points that is skewed to keep off the planes where symmetry allows no splitting. The largest splitting found in the top 1 eV of the filled states is 0.017 eV, between −0.33 and −0.31 eV from the valence top, at the zone-boundary point k = (0.5, 0.5, 0). Bands are paired in order of energy, which understates a splitting where they cross. Here k is in the reciprocal axes of the conventional cell.", "The remaining notes are on the crystal's structure and ground state.", "The crystal's relaxation moved far from the starting structure.", "Its volume ends 8% smaller and its cell's c ends 10% shorter than in the measured structure from which it began. The calculation leaves out thermal and zero-point expansion."]}, "run_times": {"this_property": ["r²SCAN+rVV10 single point with band energies (74 atoms, 48 k-points, bands at 125 k-points, spin-polarised): 1.9 min on 16 vCPUs (AMD EPYC).", "r²SCAN+rVV10 single point, 6 runs (spin-polarised): from 32 s (74 atoms, 32 k-points) to 66 s (148 atoms, 16 k-points) on 16 vCPUs (AMD EPYC), summing to 5.0 min.", "Together these used 1.9 vCPU-hours."]}}